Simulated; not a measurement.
{"formula": "LiCaPuF8", "space_group": "C2", "property": "magnetic ground state among collinear orders", "method": {"name": "r²SCAN", "program": "dft", "known_error": "On compounds of Ce, Yb and the actinides in our tests, it told rightly whether a magnet has a net moment or is an antiferromagnet in 29 of 41, and gave moments to 30 of 43 that have no magnetic order."}, "notes": ["The moments are spins alone, and a site's is that within a sphere whose radius is about 0.4 of its atom's shortest bond.", "The values with spin–orbit coupling rest on a further run, with no atom moved and the spins started along c. All the others leave it out. A small change in an actinide's spin doesn't show that the coupling matters little.", "A partly filled 5f shell has several states in r²SCAN, and a calculation can end in one that is up to 0.1 eV per atom above the lowest, with another gap and another ranking of the magnetic orders. An order of the 5f electrons can distort a crystal far more here than it really does: in our tests it strained a cubic one by 3.5%.", "The moments on plutonium are the spins alone, without the orbital moment, which opposes the spin and is usually as large or larger. The real moments on plutonium, and their order, may be quite different, or they may vanish.", "r²SCAN puts the filled 5f levels of plutonium too high and the empty ones too low, so the real gap may be much wider than r²SCAN's, as it was by 1.5 to 2 eV in our tests of three dioxides.", "With spin–orbit coupling a gap in r²SCAN is usually too narrow, so it needn't be nearer the real one than the gap without."], "caution": "Some of these results are doubtful; see the notes after them.", "structure": {"cell": {"a": 6.712, "b": 10.809, "c": 4.991, "beta": 127.82}, "sites": [["Li", "2a", 0, 0, 0], ["Ca", "2b", 0, 0.3, 0.5], ["Pu", "2a", 0, 0.5621, 0], ["F", "4c", 0.1295, 0.7106, 0.3449], ["F", "4c", 0.1499, 0.1285, 0.888], ["F", "4c", 0.2172, 0.404, 0.0033], ["F", "4c", 0.2172, 0.4744, 0.5001]], "relaxed_in": "r²SCAN", "starting_structure": "a calculated one, made by putting other elements into a structure from the Materials Project or the Crystallography Open Database and relaxing it with the learned potential PET-OMat"}, "values": {"magnetic_order": "ferromagnetic", "kind_of_order_is_decided_in_this_method": false, "net_moment_μB_per_formula_unit": 3.0, "magnetisation_T": 0.24, "site_moments_μB": {"Pu": 2.69}, "with_spin_orbit": {"sizes_of_spin_moments_μB": {"Pu": 2.53}, "net_spin_moment_μB_per_formula_unit": 2.85}, "without_it_on_the_same_k_points": {"sizes_of_spin_moments_μB": {"Pu": 2.69}, "net_spin_moment_μB_per_formula_unit": 3.0}, "list_of_orders_from_another_structure_or_filling": [{"order": "parallel spins", "energy_meV_per_magnetic_atom": 0}, {"order": "spins opposed in none of the Pu–Pu pairs at 4.99 Å, all at 5.37 Å and half at 6.36 Å", "energy_meV_per_magnetic_atom": 0.3}, {"order": "spins opposed in all of the Pu–Pu pairs at 4.99 Å, all at 5.37 Å and all at 6.36 Å", "energy_meV_per_magnetic_atom": 0.4}, {"order": "spins opposed in all of the Pu–Pu pairs at 4.99 Å, all at 5.37 Å and none at 6.36 Å", "energy_meV_per_magnetic_atom": 0.4}]}, "ground_state": {"method": "r²SCAN", "program": "dft", "energy_above_hull_meV_per_atom": 48}, "notes_on_the_results": {"notes": ["By their coarse meshes of k-points, the list's energies can be several meV off.", "The runs in the list of orders had another structure, spin state or filling of the orbitals than the ground state, so their energies don't measure the coupling of its spins.", "The lowest orders that were compared lie within 1 meV per magnetic atom of each other, so in this method the crystal would order only below about 10 K, if at all, unless other pairs of spins couple more strongly.", "The crystal's relaxation moved far from the starting structure.", "The crystal's relaxation began in space group I-4 with 11 atoms in the primitive cell, and didn't keep that symmetry.", "The magnetic order is undecided, since the lowest states are too close to rank with confidence. One of them has opposed spins and no net moment, and the values are for another.", "This is the lowest state found from 12 collinear starts. The list's distances and energies, per Pu, are from rougher runs with fewer k-points, on one structure close to the final one. With the two compared states relaxed and with the full k-points, the best other state lies 0.3 meV per Pu higher. In the rougher runs, an opposed order at +0.4 meV per Pu has a gap in r²SCAN that is 0.11 eV wider than parallel spins'. The list leaves out further states, from +0.4 up.", "The starting structure's symmetry leaves electrons in a partly filled degenerate level, so strains that split it were tried too, and led to this state.", "Parallel spins gain 422 meV per Pu on leaving the crystal's symmetry, under which the electrons share a degenerate level's orbitals equally. That comes from filling some of those orbitals rather than others, together with the distortion, and mostly from the filling if the atoms hardly move.", "Spin–orbit coupling, which the search of orders leaves out, splits an f shell's levels by itself, so the real crystal may gain nothing by distorting."]}}